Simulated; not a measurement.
{"formula": "LaPtGeO", "space_group": "P4/nmm", "property": "optical response and colour of a metal", "method": {"name": "r²SCAN", "program": "dft", "known_error": "In our tests on 21 metals, its reflectance near 633 nm missed the measured one by 4 percentage points in the median, but by 19 to 28 in copper, TiN and AuAl₂, and in an earlier test by 38 in VN."}, "notes": ["The spectrum is that of independent particles, without local fields or spin–orbit coupling. The free electrons' damping isn't calculated, but taken as 0.1 eV. The transitions between bands are smeared by 0.1 eV, and their lifetimes, which would smooth peaks and dips, are left out.", "A reflectance is a flat surface's at normal incidence, and the colour is that of its mirror reflection in daylight. They and ε are means over polarisations. The film is free-standing and has that mean ε, and the sunlight is AM1.5G. The sphere is far smaller than the wavelength, and a value for a range is a mean over photon energy. The dip is the lowest clear local minimum from 390 to 750 nm, and its place is only rough.", "r²SCAN misplaces the f levels of La, so the transitions from or to them are unreliable.", "The lowest plasmon is taken as the first energy at which ε₁ rises through zero with an ε₂ under 2, or under 5 if that zero is sharp. The strongest peak of energy loss can lie far higher. Over 8 eV ε₁ often grazes zero, so the plasmon can be many eV wide, and another zero could have counted. Its energy hasn't been tested against measurement."], "structure": {"origin_choice": 2, "cell": {"a": 4.233, "c": 8.445}, "sites": [["La", "2c", 0.25, 0.25, 0.3647], ["Pt", "2a", 0.75, 0.25, 0], ["Ge", "2c", 0.25, 0.25, 0.8451], ["O", "2b", 0.75, 0.25, 0.5]], "relaxed_in": "r²SCAN", "starting_structure": "a guess, made by putting other elements into another crystal's structure, and relaxing or resizing it with learned potentials"}, "values": {"unscreened_plasma_energy_of_free_electrons_eV": 4.22, "least_unscreened_plasma_energy_over_polarisations_eV": 0.41, "polarisation_of_plasmon_and_onset": "across c", "lowest_plasmon_eV": 14.06, "interband_onset_eV": 0.3, "reflectance_percent": {"450 nm": 37, "550 nm": 35, "633 nm": 29, "650 nm": 29}, "permittivity_at_633_nm": {"ε1": 7.7, "ε2": 4.8}, "dip_in_reflectance": {"wavelength_nm": 720, "reflectance_percent": 27}, "interband_ε2": {"0.5 eV": 7.0, "0.75 eV": 9.1, "1 eV": 11, "1.25 eV": 3.3, "1.5 eV": 2.2, "2 eV": 4.8, "3 eV": 8.4, "5 eV": 7.1}, "colour_CIELAB": {"L*": 66, "a*": -8, "b*": -3, "C*": 8}, "sunlight_absorbed_by_an_opaque_piece_percent": 55, "daylight_through_a_10_nm_film_percent": 45, "width_of_hyperbolic_range_eV": 1.22, "absorption_of_a_small_sphere_in_water_um2_per_um3": {"400 to 700 nm": 16, "700 to 1350 nm": 12}, "mean_interband_ε2_from_800_to_2500_nm": 6.8}, "ground_state": {"method": "r²SCAN", "program": "dft", "energy_above_hull_meV_per_atom": 7, "magnetic_order": "none"}, "notes_on_the_results": {"notes": ["The free electrons' plasma energy is 4.22 eV (5.2 across c and 0.4 along c). The plasmon is given for light polarised across c, where the crystal conducts best. That polarisation's ε₁ first rises through zero at 1.67 eV, but with an ε₂ of 3.8 that is too damped to count as a plasmon. With such a loss a zero counts only if its width is under a fifth of its energy, and this one's width is 0.36 eV. The lowest zero that is sharp, or has little loss, is the plasmon at 14.06 eV.", "Up to 8 eV, the mean ε₂ of the transitions between bands has local peaks of 11 at 0.9 eV, 11 at 2.5 eV, 7.1 at 5.0 eV and 6.8 at 6.1 eV. For light polarised across c, the ε₂ of the transitions between bands first reaches 1 at 0.30 eV. A clear window, in which it stays under 1 just above the plasmon, is looked for only where the plasmon lies under 5 eV.", "At 633 nm, by axis, ε is 3.4 + 5.6i across c and 16 + 3.1i along c. Depending on the polarisation, it reflects 26% across c and 37% along c, a contrast of 11 points.", "Between 0.5 and 5 eV, a small sphere of it in water absorbs with its most prominent peak at 1.54 eV, where its cross-section for each volume is 31 μm² per μm³ and ε is −3.2 + 3.6i for the polarisation that absorbs most. By 5 eV that cross-section has risen further, to 49. The sphere's plasmon needs ε₁ near −3.5 and a small ε₂.", "From 0.3 eV, the lowest energy that is looked at, to 1.52 eV the crystal is hyperbolic: ε₁ is negative for one polarisation and positive for another, and in both larger in size than ε₂. The loss matters least at 0.38 eV, where ε is −148 + 49i across c and 10 + 1.1i along c. Its upper end is set by the negative ε₁, and just beyond it ε is −3.5 + 3.6i across c."]}, "run_times": {"this_property": ["r²SCAN single point with independent-particle optics (8 atoms, 384 k-points, 192-point k-mesh for the optics, 131 bands, k·p interpolation between the k-points): 73 s on 4 vCPUs (AMD EPYC)."]}}